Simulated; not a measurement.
{"formula": "Mn2Rh5SiB2", "space_group": "P4/mbm", "property": "magnetic moments under pressure", "method": {"name": "r²SCAN, from cells of slightly less and more volume with the shape and atoms relaxed, at 0 K", "program": "dft", "known_error": "In our tests of r²SCAN on three strongly magnetic metals, the net moment's fall with pressure was within 12% of the measured one in two of them, but three times too small in YFe₂, and in 29 crystals whose d ln m/d ln V was 1 or more, another meta-GGA found no magnetic order in half, and typically differed by a factor of two in the rest."}, "notes": ["The remaining notes are on the crystal's structure and ground state.", "r²SCAN can give a metal moments that are too large, or that the real one lacks, and can choose the wrong order."], "structure": {"cell": {"a": 9.231, "c": 2.864}, "sites": [["Mn", "4g", 0.1756, 0.6756, 0], ["Rh", "2c", 0, 0.5, 0.5], ["Rh", "8j", 0.0711, 0.2088, 0.5], ["Si", "2a", 0, 0, 0], ["B", "4g", 0.3738, 0.8738, 0]], "relaxed_in": "r²SCAN", "starting_structure": "a guess, made by putting other elements into another crystal's structure, and relaxing or resizing it with learned potentials"}, "values": {"log_moment_slope_with_log_volume": 0.32, "hydrostatic_bulk_modulus_GPa": 233}, "ground_state": {"method": "r²SCAN", "program": "dft", "energy_above_hull_meV_per_atom": 0, "magnetic_order": "antiferromagnetic"}, "notes_on_the_results": {"notes": ["With 2% less and more volume (steps of 0.02 in ln V), and the shape and atoms relaxed, in the same magnetic order, the pressure changes by +4.88 and −4.43 GPa, which is a bulk modulus of 233 GPa. Each 1% of volume changes a by 0.35% and c by 0.31%.", "The integral of the spin density's size, which is 0.91 μB per atom, changes by −0.66% when squeezed and by +0.64% when stretched, so d ln m/d ln V is 0.32."]}, "run_times": {"this_property": ["r²SCAN relaxation in a fixed cell, 5 runs (40 atoms, 180 k-points, spin-polarised): from 57 s (3 steps) to 2.9 min (4 steps) on 16 vCPUs, summing to 9.9 min."]}}